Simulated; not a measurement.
{"formula": "CaAg4Sn12", "space_group": "Im-3", "property": "Bader charges", "method": {"name": "r²SCAN, with Bader's analysis of the density", "program": "our DFT code", "known_error": "In our tests on over 100 crystals, our DFT code's and VASP's mean charges of an element differed by 0.01 e in the median, and by about 0.3 e at most, in perchlorates, where our DFT code's match a calculation with all the electrons."}, "notes": ["A Bader charge is not an oxidation state: in a salt it's usually smaller, and in an alloy it also counts how the atoms share the space.", "Our own script averages the atoms' charges, and gives any maximum of the density on a bond between two like atoms of a non-metal or metalloid to those atoms.", "Electrons between the atoms, as in an electride, count as an atom's unless the density has a maximum there.", "The values leave out spin–orbit coupling.", "The remaining notes are on the crystal's structure and ground state.", "r²SCAN puts grey tin, the reference for Sn, about 0.1 eV per atom too far below white tin, the metal (against the real difference in Mehl et al., arXiv:2010.07168). So a metal's formation energy can be about 0.1 eV too high for each Sn atom, as our fit to measured intermetallics also finds, with a wide scatter. That changes its energy above the hull only where elemental Sn is a competing phase."], "values": {"mean_charges_e": {"Ca": 1.45, "Ag": -0.57, "Sn": 0.07}, "mean_basin_volumes_Å3": {"Ca": 17.9, "Ag": 22.5, "Sn": 28.7}}, "structure": {"cell": {"a": 9.672}, "sites": [["Ca", "2a", 0, 0, 0], ["Ag", "8c", 0.25, 0.25, 0.25], ["Sn", "24g", 0, 0.1551, 0.3495]], "relaxed_in": "r²SCAN", "starting_structure": "a guess, made by putting other elements into a known structure and scaling its cell"}, "ground_state": {"method": "r²SCAN", "program": "our DFT code", "energy_above_hull_meV_per_atom": 153, "magnetic_order": "none"}, "run_times": {"this_property": ["Our DFT code, r²SCAN single point with Bader charges (17 atoms, 6×6×6 k-mesh): 30 s on 4 vCPUs (AMD EPYC)."]}}